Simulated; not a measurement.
{"series": "Ions by the loss of Cl from SiCl₃₋ₙ(NMe2)ₙ, in the gas", "what_changes": "the number of Cl ligands that NMe2 replaces, n", "about": "These values are gathered from the members' own records, and the series may have further members that aren't given here. A pair of members is compared in the methods that have both. The methods disagree on it if two put it in opposite orders, each by more than any stated margin, and it's otherwise too close to tell if one is within that margin. Signs are counted likewise. A percentage is null where the mean size is within the margin. Agreement between methods doesn't show that they're right.", "quantities": [{"quantity": "the threshold at 0 K of dissociative attachment, with the electron on what is lost, in eV", "methods_and_checks": ["A threshold is the least energy that an electron has to bring for the parts at rest, with no barrier or resonance calculated, and a negative one means that the step gives out energy. Single points in PySCF, in a triple-zeta basis with diffuse functions (quadruple zeta for CCSD(T)), on ωB97X-D3(BJ) structures, with a shared spin–orbit shift and, unless the value is vertical, zero-point energy. A member may never have been made. Each ion has the lowest form that any start reached. Other isomers weren't searched for, and may lie lower. Thresholds of attachment aren't checked against measurements."], "members": [{"member": "e⁻ + SiCl3 → SiCl2 + Cl⁻", "ωB97M-V": -0.88, "PBE0-D3(BJ)": -0.53, "r²SCAN-D4": -0.43, "B2GP-PLYP-D3(BJ)": -0.67, "CCSD(T)": -0.75}, {"member": "e⁻ + SiCl2(NMe2) → SiCl(NMe2) + Cl⁻", "ωB97M-V": -1.01, "PBE0-D3(BJ)": -0.69, "r²SCAN-D4": -0.62, "B2GP-PLYP-D3(BJ)": -0.84, "CCSD(T)": -0.92}, {"member": "e⁻ + SiCl(NMe2)2 → Si(NMe2)2 + Cl⁻", "ωB97M-V": -0.78, "PBE0-D3(BJ)": -0.47, "r²SCAN-D4": -0.4, "B2GP-PLYP-D3(BJ)": -0.61, "CCSD(T)": -0.69}], "agreement": {"margin": 0.05, "all methods": {"on_each_member's_sign": {"agree": 3, "disagree": 0}, "on_each_pair's_order": {"agree": 2, "disagree": 0, "too_close_to_tell": 1}}, "PBE0-D3(BJ) against ωB97M-V": {"on_each_member's_sign": {"agree": 3, "disagree": 0}, "on_each_pair's_order": {"agree": 3, "disagree": 0}, "mean_difference": 0.327, "mean_absolute_difference_as_percent_of_the_mean_size": 36.7, "mean_absolute_difference_in_changes_between_members_as_percent_of_their_mean_size": 17.4}, "r²SCAN-D4 against ωB97M-V": {"on_each_member's_sign": {"agree": 3, "disagree": 0}, "on_each_pair's_order": {"agree": 2, "disagree": 0, "too_close_to_tell": 1}, "mean_difference": 0.407, "mean_absolute_difference_as_percent_of_the_mean_size": 45.7, "mean_absolute_difference_in_changes_between_members_as_percent_of_their_mean_size": 30.4}, "B2GP-PLYP-D3(BJ) against ωB97M-V": {"on_each_member's_sign": {"agree": 3, "disagree": 0}, "on_each_pair's_order": {"agree": 3, "disagree": 0}, "mean_difference": 0.183, "mean_absolute_difference_as_percent_of_the_mean_size": 20.6, "mean_absolute_difference_in_changes_between_members_as_percent_of_their_mean_size": 17.4}, "CCSD(T) against ωB97M-V": {"on_each_member's_sign": {"agree": 3, "disagree": 0}, "on_each_pair's_order": {"agree": 3, "disagree": 0}, "mean_difference": 0.103, "mean_absolute_difference_as_percent_of_the_mean_size": 11.6, "mean_absolute_difference_in_changes_between_members_as_percent_of_their_mean_size": 17.4}}}, {"quantity": "the threshold at 0 K of dissociative ionisation, in eV", "methods_and_checks": ["A threshold is the least energy that an electron has to bring for the parts at rest, with no barrier or resonance calculated, and a negative one means that the step gives out energy. Single points in PySCF, in a triple-zeta basis with diffuse functions (quadruple zeta for CCSD(T)), on ωB97X-D3(BJ) structures, with a shared spin–orbit shift and, unless the value is vertical, zero-point energy. A member may never have been made. Each ion has the lowest form that any start reached. Other isomers weren't searched for, and may lie lower. The check that follows covers only the members that are marked as within it. On 16 measured thresholds of dissociative ionisation (of halomethanes, three hydrides and three carbonyls), ωB97M-V is off by a mean of 0.25 eV (2.1%), which passes the limit of 3% that was set beforehand, as do its trends."], "members": [{"member": "e⁻ + SiCl3 → SiCl2⁺ + Cl + 2 e⁻", "ωB97M-V": 12.33, "PBE0-D3(BJ)": 12.45, "r²SCAN-D4": 12.47, "B2GP-PLYP-D3(BJ)": 12.33, "CCSD(T)": 12.4}, {"member": "e⁻ + SiCl2(NMe2) → SiCl(NMe2)⁺ + Cl + 2 e⁻", "ωB97M-V": 11.22, "PBE0-D3(BJ)": 11.27, "r²SCAN-D4": 11.27, "B2GP-PLYP-D3(BJ)": 11.14, "CCSD(T)": 11.2}, {"member": "e⁻ + SiCl(NMe2)2 → Si(NMe2)2⁺ + Cl + 2 e⁻", "ωB97M-V": 10.36, "PBE0-D3(BJ)": 10.39, "r²SCAN-D4": 10.4, "B2GP-PLYP-D3(BJ)": 10.27, "CCSD(T)": 10.36}], "agreement": {"margin": 0.05, "all methods": {"on_each_member's_sign": {"agree": 3, "disagree": 0}, "on_each_pair's_order": {"agree": 3, "disagree": 0}}, "PBE0-D3(BJ) against ωB97M-V": {"on_each_member's_sign": {"agree": 3, "disagree": 0}, "on_each_pair's_order": {"agree": 3, "disagree": 0}, "mean_difference": 0.0667, "mean_absolute_difference_as_percent_of_the_mean_size": 0.6, "mean_absolute_difference_in_changes_between_members_as_percent_of_their_mean_size": 4.6}, "r²SCAN-D4 against ωB97M-V": {"on_each_member's_sign": {"agree": 3, "disagree": 0}, "on_each_pair's_order": {"agree": 3, "disagree": 0}, "mean_difference": 0.0767, "mean_absolute_difference_as_percent_of_the_mean_size": 0.7, "mean_absolute_difference_in_changes_between_members_as_percent_of_their_mean_size": 5.1}, "B2GP-PLYP-D3(BJ) against ωB97M-V": {"on_each_member's_sign": {"agree": 3, "disagree": 0}, "on_each_pair's_order": {"agree": 3, "disagree": 0}, "mean_difference": -0.0567, "mean_absolute_difference_as_percent_of_the_mean_size": 0.5, "mean_absolute_difference_in_changes_between_members_as_percent_of_their_mean_size": 4.6}, "CCSD(T) against ωB97M-V": {"on_each_member's_sign": {"agree": 3, "disagree": 0}, "on_each_pair's_order": {"agree": 3, "disagree": 0}, "mean_difference": 0.0167, "mean_absolute_difference_as_percent_of_the_mean_size": 0.3, "mean_absolute_difference_in_changes_between_members_as_percent_of_their_mean_size": 4.6}}}, {"quantity": "the threshold at 0 K of dissociative attachment, with the electron on what remains, in eV", "methods_and_checks": ["A threshold is the least energy that an electron has to bring for the parts at rest, with no barrier or resonance calculated, and a negative one means that the step gives out energy. Single points in PySCF, in a triple-zeta basis with diffuse functions (quadruple zeta for CCSD(T)), on ωB97X-D3(BJ) structures, with a shared spin–orbit shift and, unless the value is vertical, zero-point energy. A member may never have been made. Each ion has the lowest form that any start reached. Other isomers weren't searched for, and may lie lower. Thresholds of attachment aren't checked against measurements."], "members": [{"member": "e⁻ + SiCl3 → SiCl2⁻ + Cl", "ωB97M-V": 1.63, "PBE0-D3(BJ)": 1.69, "r²SCAN-D4": 1.79, "B2GP-PLYP-D3(BJ)": 1.67, "CCSD(T)": 1.61}, {"member": "e⁻ + SiCl2(NMe2) → SiCl(NMe2)⁻ + Cl", "ωB97M-V": 2.44, "PBE0-D3(BJ)": 2.51, "r²SCAN-D4": 2.58, "B2GP-PLYP-D3(BJ)": 2.48, "CCSD(T)": 2.41}], "agreement": {"margin": 0.05, "all methods": {"on_each_member's_sign": {"agree": 2, "disagree": 0}, "on_each_pair's_order": {"agree": 1, "disagree": 0}}, "PBE0-D3(BJ) against ωB97M-V": {"on_each_member's_sign": {"agree": 2, "disagree": 0}, "on_each_pair's_order": {"agree": 1, "disagree": 0}, "mean_difference": 0.065, "mean_absolute_difference_as_percent_of_the_mean_size": 3.2, "mean_absolute_difference_in_changes_between_members_as_percent_of_their_mean_size": 1.2}, "r²SCAN-D4 against ωB97M-V": {"on_each_member's_sign": {"agree": 2, "disagree": 0}, "on_each_pair's_order": {"agree": 1, "disagree": 0}, "mean_difference": 0.15, "mean_absolute_difference_as_percent_of_the_mean_size": 7.4, "mean_absolute_difference_in_changes_between_members_as_percent_of_their_mean_size": 2.5}, "B2GP-PLYP-D3(BJ) against ωB97M-V": {"on_each_member's_sign": {"agree": 2, "disagree": 0}, "on_each_pair's_order": {"agree": 1, "disagree": 0}, "mean_difference": 0.04, "mean_absolute_difference_as_percent_of_the_mean_size": 2.0, "mean_absolute_difference_in_changes_between_members_as_percent_of_their_mean_size": 0.0}, "CCSD(T) against ωB97M-V": {"on_each_member's_sign": {"agree": 2, "disagree": 0}, "on_each_pair's_order": {"agree": 1, "disagree": 0}, "mean_difference": -0.025, "mean_absolute_difference_as_percent_of_the_mean_size": 1.2, "mean_absolute_difference_in_changes_between_members_as_percent_of_their_mean_size": 1.2}}}]}